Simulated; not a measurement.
{"series": "Capture at the levels of Cr_Ti in rutile TiO₂", "what_changes": "the charge", "about": "These values are gathered from the members' own records, and the series may have further members that aren't given here. A pair of members is compared in the methods that have both. The methods disagree on it if two put it in opposite orders, each by more than any stated margin, and it's otherwise too close to tell if one is within that margin. Signs are counted likewise. A percentage is null where the mean size is within the margin. Agreement between methods doesn't show that they're right.", "quantities": [{"quantity": "the level above the valence band, in eV", "methods_and_checks": ["DFT, in supercells of 120 to 224 sites, with the screened hybrid HSE06, r²SCAN with 1/ε∞ of exact exchange (DD-r²SCAN), the middle-range hybrid HISS and plain r²SCAN. Each has its own band edges and its own curves, along the line between the two charges' minima. A small v is a vacancy. HSE06's levels passed their lab check, missing 55 measured ones, mostly in Si, Ge and GaN, by 0.13 eV on average (10% of the gap), while HISS's and r²SCAN's failed it. HSE06's differences within a host missed by 0.14 eV, nearly their own mean size, its only three in oxides were about 0.4 eV too shallow, and no gate oxide or silicon nitride was checked."], "members": [{"member": "(+2/+1)", "note": "Its own record has further notes.", "HSE06": 0.49, "DD-r²SCAN": 0.53, "r²SCAN": 0.29}, {"member": "(+1/0)", "note": "Its own record has further notes.", "HSE06": 0.78, "DD-r²SCAN": 0.79, "HISS": 0.79, "r²SCAN": 0.53}, {"member": "(0/-1)", "note": "Its own record has further notes.", "HISS": 1.08, "r²SCAN": 0.69}]}, {"quantity": "the mean of the two charges' relaxation energies, in eV", "methods_and_checks": ["DFT, in supercells of 120 to 224 sites, with the screened hybrid HSE06, r²SCAN with 1/ε∞ of exact exchange (DD-r²SCAN), the middle-range hybrid HISS and plain r²SCAN. Each has its own band edges and its own curves, along the line between the two charges' minima. A small v is a vacancy. These missed their lab check: 20 in HSE06, mostly in GaN, were too large by 0.17 eV on average (53% of their mean), as an offset and not a factor, though changes within a host were good to 28%."], "members": [{"member": "(+2/+1)", "note": "Its own record has further notes.", "DD-r²SCAN": 1.12, "HISS": 1.32, "r²SCAN": 0.93}, {"member": "(+1/0)", "note": "Its own record has further notes. r²SCAN's rests on an extended curve.", "HSE06": 1.04, "DD-r²SCAN": 1.01, "HISS": 1.16, "r²SCAN": 0.86}, {"member": "(0/-1)", "note": "Its own record has further notes.", "HSE06": 1.03, "DD-r²SCAN": 0.98, "HISS": 1.14, "r²SCAN": 0.78}]}, {"quantity": "the classical barrier to capturing an electron, in eV, where the level is in the gap and the curves give one under 2.5", "methods_and_checks": ["DFT, in supercells of 120 to 224 sites, with the screened hybrid HSE06, r²SCAN with 1/ε∞ of exact exchange (DD-r²SCAN), the middle-range hybrid HISS and plain r²SCAN. Each has its own band edges and its own curves, along the line between the two charges' minima. A small v is a vacancy. These missed their lab check: half of 16 in HSE06 were 0.12 to 2.3 eV where the measured activation energy is under 0.09, so a high one doesn't show that the real capture is slow."], "members": [{"member": "(+2/+1)", "note": "Its own record has further notes. HSE06's, DD-r²SCAN's, HISS's and r²SCAN's rest on an extended curve."}, {"member": "(+1/0)", "note": "Its own record has further notes."}, {"member": "(0/-1)", "note": "Its own record has further notes."}]}, {"quantity": "the classical barrier to capturing a hole, in eV, where the level is in the gap and the curves give one under 2.5", "methods_and_checks": ["DFT, in supercells of 120 to 224 sites, with the screened hybrid HSE06, r²SCAN with 1/ε∞ of exact exchange (DD-r²SCAN), the middle-range hybrid HISS and plain r²SCAN. Each has its own band edges and its own curves, along the line between the two charges' minima. A small v is a vacancy. These missed their lab check: half of 16 in HSE06 were 0.12 to 2.3 eV where the measured activation energy is under 0.09, so a high one doesn't show that the real capture is slow."], "members": [{"member": "(+2/+1)", "note": "Its own record has further notes.", "DD-r²SCAN": 0.09}, {"member": "(+1/0)", "note": "Its own record has further notes. r²SCAN's rests on an extended curve.", "HSE06": 0.01, "DD-r²SCAN": 0.01, "HISS": 0.03, "r²SCAN": 0.03}, {"member": "(0/-1)", "note": "Its own record has further notes. DD-r²SCAN's rests on an extended curve.", "HSE06": 0.0, "DD-r²SCAN": 0.01, "HISS": 0.0, "r²SCAN": 0.0}]}]}